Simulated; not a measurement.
{"material": "amorphous SiO₂/largely crystalline HfO₂ with an oxide layer of 75% Po and 25% Lu", "family": "dipole layers between amorphous silica and largely crystalline hafnia", "design": {"dopant": "Lu", "codopant": "Po", "share": 75}, "added_cations_1e14_per_cm2": {"Lu": 1.81, "Po": 5.44}, "method": "Learned potentials made this structure. NEP89 quenched the two films, and PET-MAD relaxed them, and then, with every mass set to 25 u, melted the middle of the stack at 5000 K, held it at 3200 K for 4.5 ps, cooled it to 1400 K in 9 ps and then to 100 K, and relaxed it. r²SCAN at 500 eV (PAW, Γ point, dipole correction) then relaxed it for up to 12 steps, towards 0.12 eV/Å. Atoms tagged 0 stayed where the potentials put them, and those tagged 2 moved as one body. The undoped stacks' and crystalline oxides' values were calculated beforehand in the DFT code, with the same PAW files. A threshold shift is the vacuum step of a blank, which is the same stack with a layer of HfO₂, less this stack's.", "check_against_measurements": "This method missed its check: for six elements, differences between mean shifts were 0.32 V off, where 0.25 was allowed and predicting no change gives 0.44. That supports a large change's direction, and not its size. The other quantities are unchecked. No measured shift was compared for Lu. No measured shift was compared for Po.", "limits": "There is no silicon channel, gate metal or fixed charge, and the layer was put at the interface by hand. The potentials have no explicit long-range electrostatics. PET-MAD's energies favour large dipoles more than r²SCAN's do, so it probably exaggerates differences between layers. The slab's free faces can set its gap. The melt's height is fixed by an assumed volume for each oxide, which the added thickness mostly repeats.", "note": "This is one small glass. Its step scatters from glass to glass by 0.6 to 1.2 V, depending on the layer, so only the mean of many is a prediction. A state's shares are as the DFT code divides it among the atoms, and another division would give other shares.", "zero_of_the_shifts": "The blank only adds HfO₂ to HfO₂, which should shift nothing, yet its vacuum step lies 0.26 ± 0.05 V from that of the stack with no layer, for an unknown cause. So the zero of these shifts is unsure by about that much, and those from the blank were mostly more negative than the measured ones.", "threshold_shift_of_all_cells_V": {"mean": -0.796, "standard_error": 0.071, "cells": 125, "mean_from_the_stack_with_no_layer": -0.527}, "r2SCAN": {"vacuum_step_hafnia_less_silica_eV": -1.057, "slab_gap_eV": 2.503, "highest_filled_state_shares": {"Si": 0.0, "O": 0.95, "Hf": 0.05, "Po": 0.0, "Lu": 0.0}, "lowest_empty_state_shares": {"Si": 0.05, "O": 0.46, "Hf": 0.0, "Po": 0.49, "Lu": 0.0}, "threshold_shift_V": -0.336, "largest_force_left_eV_per_angstrom": 0.116, "dopants": {"Lu": {"effective_coordination_number": 5.45, "oxygen_bond_angstrom": 2.191, "share_of_its_oxygens_on_Si": 0.27, "share_of_its_oxygens_on_Hf": 0.45}, "Po": {"effective_coordination_number": 3.81, "oxygen_bond_angstrom": 2.082, "share_of_its_oxygens_on_Si": 0.36, "share_of_its_oxygens_on_Hf": 0.5}}, "Si_O_Si_bridges": 42, "oxygens_on_one_Si": 12, "O_O_bonds": 0}, "structure_from_the_learned_potentials": {"cell_angstrom": [10.5, 10.5, 29.0], "elements": "Si O O O O O O O O O Si Si O Si O O O O O Si O O Si Si Si O O Si O O O O O Si Si Si Si O O O Si O Si O O Si O Si O O O O O O O Si Si O O Si O Si Si O O Si O O O O O Si Hf Hf O Hf Hf O O O Hf O Hf O O O O O O O O O O O Hf Hf O O O O O O O O O O O Hf O O O Hf O Hf Hf O Hf O O Hf O Hf Hf O O Hf O O Hf O O Hf Hf O Hf O O O Hf O Hf O O Hf O O O Po O O Po Po O O O Po Lu O O O O O Po Po Lu O O", "tags": "01001000000011111010000110011010001111010101011010101011001001100001111011121212221222222221112211222112122112121211121212221112211121211112122111111111111111111111111", "positions_angstrom": [[1.001, 0.464, 6.0], [0.441, 10.077, 10.297], [0.733, 9.462, 5.374], [10.414, 1.648, 5.659], [2.233, 1.316, 10.81], [9.079, 9.995, 8.338], [3.467, 5.588, 7.213], [7.79, 6.24, 5.012], [2.524, 7.428, 5.387], [0.857, 7.606, 7.325], [3.625, 1.691, 6.464], [9.263, 5.832, 5.595], [7.457, 1.296, 12.282], [3.659, 1.327, 11.521], [5.87, 3.362, 11.401], [8.246, 3.775, 11.99], [7.318, 6.42, 11.443], [1.061, 4.887, 7.562], [1.567, 5.074, 11.184], [0.24, 6.236, 7.955], [2.949, 3.075, 6.951], [9.174, 3.035, 7.692], [0.988, 7.881, 5.723], [8.35, 5.198, 11.147], [3.055, 5.265, 10.556], [4.939, 6.402, 5.064], [7.831, 2.153, 5.634], [0.634, 1.146, 10.919], [3.198, 6.753, 9.923], [4.55, 7.909, 7.145], [4.732, 1.23, 10.295], [6.599, 3.22, 7.692], [0.977, 0.293, 7.606], [2.572, 4.368, 7.825], [7.267, 2.557, 11.352], [10.438, 0.229, 8.848], [0.575, 6.392, 11.07], [7.382, 8.89, 10.185], [10.41, 6.859, 5.003], [5.253, 8.02, 11.738], [3.802, 6.824, 6.18], [7.683, 2.276, 9.829], [9.294, 2.764, 6.068], [8.196, 4.75, 9.566], [5.089, 1.95, 5.796], [6.466, 7.613, 10.714], [3.091, 4.178, 9.354], [7.906, 3.385, 8.669], [4.084, 5.124, 11.792], [3.947, 0.714, 7.698], [3.664, 2.654, 12.467], [9.305, 6.053, 7.219], [10.416, 1.73, 9.55], [6.349, 5.993, 7.174], [9.735, 5.795, 11.768], [4.795, 3.838, 12.487], [7.565, 9.588, 8.668], [6.233, 4.165, 5.238], [1.313, 7.608, 11.769], [6.339, 5.727, 5.568], [6.504, 0.295, 8.442], [4.906, 0.297, 8.941], [0.305, 9.991, 15.099], [2.498, 0.951, 5.553], [7.126, 8.416, 7.649], [6.422, 2.822, 6.105], [9.533, 4.225, 5.343], [0.134, 6.538, 9.518], [5.812, 6.934, 9.414], [5.329, 4.068, 13.967], [4.415, 9.326, 9.413], [5.906, 7.376, 7.88], [1.87, 2.253, 19.861], [8.956, 3.636, 19.657], [6.745, 10.19, 20.107], [8.908, 7.029, 23.569], [1.55, 7.382, 16.387], [1.904, 8.283, 21.984], [3.019, 8.927, 15.782], [1.907, 0.309, 22.179], [3.657, 9.695, 22.468], [5.406, 8.283, 21.986], [9.208, 7.334, 19.947], [0.16, 5.879, 23.992], [3.656, 3.072, 23.939], [8.907, 5.557, 22.183], [0.157, 8.319, 23.941], [5.405, 3.033, 21.983], [7.153, 3.071, 23.938], [7.156, 8.322, 23.944], [3.658, 0.632, 23.993], [3.806, 9.438, 20.393], [10.404, 1.771, 19.522], [7.2, 7.692, 19.684], [3.657, 4.444, 22.468], [0.157, 9.694, 22.471], [1.517, 10.473, 14.077], [0.766, 5.616, 15.225], [0.157, 3.071, 23.937], [7.156, 0.632, 23.997], [1.907, 3.034, 21.983], [5.218, 8.652, 18.306], [9.37, 3.418, 17.625], [3.658, 5.882, 23.995], [5.338, 5.672, 19.007], [8.906, 8.284, 21.986], [5.409, 0.308, 22.179], [10.489, 10.495, 18.433], [5.411, 3.413, 17.489], [5.406, 5.558, 22.18], [0.403, 4.181, 20.389], [7.156, 9.694, 22.472], [4.125, 1.986, 19.74], [1.908, 7.029, 23.566], [5.408, 3.775, 19.603], [3.45, 4.354, 20.356], [0.569, 4.048, 16.806], [8.906, 0.307, 22.183], [5.17, 9.36, 14.598], [5.407, 1.779, 23.566], [9.437, 10.394, 14.307], [8.907, 1.78, 23.568], [5.406, 7.029, 23.569], [7.155, 5.882, 23.993], [2.057, 3.318, 15.384], [4.989, 0.268, 19.429], [7.164, 2.481, 19.126], [0.157, 0.632, 23.993], [1.908, 1.781, 23.566], [8.503, 0.476, 17.82], [0.142, 9.52, 20.378], [1.938, 8.681, 19.845], [7.155, 4.445, 22.468], [0.432, 0.323, 16.483], [0.158, 4.445, 22.467], [5.898, 0.501, 17.601], [7.145, 4.394, 20.48], [9.237, 8.672, 18.43], [5.201, 7.37, 19.897], [1.91, 5.559, 22.176], [7.34, 9.306, 18.272], [3.653, 8.322, 23.938], [8.906, 3.033, 21.984], [1.841, 5.435, 19.547], [2.008, 0.383, 19.073], [1.334, 8.59, 17.96], [1.861, 3.494, 18.287], [7.254, 9.619, 14.386], [0.282, 8.396, 15.276], [5.949, 6.038, 15.921], [7.268, 2.037, 17.138], [3.449, 0.137, 14.73], [3.366, 6.451, 16.289], [7.172, 1.018, 14.962], [9.968, 3.361, 14.832], [4.566, 4.644, 15.939], [4.976, 7.916, 16.28], [1.021, 5.818, 17.692], [3.84, 0.083, 12.58], [9.016, 5.57, 19.209], [7.164, 8.762, 16.239], [0.073, 1.774, 12.267], [1.055, 4.152, 13.826], [3.32, 8.49, 11.013], [8.972, 1.852, 13.633], [0.677, 6.954, 20.173], [3.162, 7.016, 19.633]]}, "structure_after_r2SCAN": {"cell_angstrom": [10.5, 10.5, 29.0], "elements": "Si O O O O O O O O O Si Si O Si O O O O O Si O O Si Si Si O O Si O O O O O Si Si Si Si O O O Si O Si O O Si O Si O O O O O O O Si Si O O Si O Si Si O O Si O O O O O Si Hf Hf O Hf Hf O O O Hf O Hf O O O O O O O O O O O Hf Hf O O O O O O O O O O O Hf O O O Hf O Hf Hf O Hf O O Hf O Hf Hf O O Hf O O Hf O O Hf Hf O Hf O O O Hf O Hf O O Hf O O O Po O O Po Po O O O Po Lu O O O O O Po Po Lu O O", "tags": "01001000000011111010000110011010001111010101011010101011001001100001111011121212221222222221112211222112122112121211121212221112211121211112122111111111111111111111111", "positions_angstrom": [[1.001, 0.464, 6.0], [0.506, 10.068, 10.274], [0.733, 9.462, 5.374], [10.414, 1.648, 5.659], [2.276, 1.357, 10.811], [9.079, 9.995, 8.338], [3.467, 5.588, 7.213], [7.79, 6.24, 5.012], [2.524, 7.428, 5.387], [0.857, 7.606, 7.325], [3.625, 1.691, 6.464], [9.263, 5.832, 5.595], [7.431, 1.332, 12.275], [3.718, 1.289, 11.49], [5.897, 3.436, 11.345], [8.268, 3.782, 11.979], [7.296, 6.411, 11.442], [1.061, 4.887, 7.562], [1.52, 5.066, 11.15], [0.24, 6.236, 7.955], [2.949, 3.075, 6.951], [9.174, 3.035, 7.692], [0.988, 7.881, 5.723], [8.35, 5.209, 11.142], [3.022, 5.237, 10.554], [4.939, 6.402, 5.064], [7.831, 2.153, 5.634], [0.679, 1.138, 10.895], [3.22, 6.719, 9.94], [4.55, 7.909, 7.145], [4.777, 1.256, 10.258], [6.599, 3.22, 7.692], [0.977, 0.293, 7.606], [2.572, 4.368, 7.825], [7.273, 2.585, 11.333], [10.446, 0.219, 8.848], [0.561, 6.408, 11.067], [7.376, 8.888, 10.185], [10.41, 6.859, 5.003], [5.256, 8.004, 11.739], [3.802, 6.824, 6.18], [7.704, 2.271, 9.822], [9.294, 2.764, 6.068], [8.192, 4.754, 9.562], [5.089, 1.95, 5.796], [6.465, 7.607, 10.714], [3.079, 4.152, 9.353], [7.906, 3.385, 8.669], [3.984, 5.042, 11.84], [3.947, 0.714, 7.698], [3.81, 2.539, 12.524], [9.305, 6.053, 7.219], [10.436, 1.72, 9.542], [6.349, 5.993, 7.174], [9.711, 5.844, 11.76], [4.836, 3.819, 12.486], [7.565, 9.588, 8.668], [6.233, 4.165, 5.238], [1.339, 7.603, 11.757], [6.339, 5.727, 5.568], [6.504, 0.295, 8.442], [4.91, 0.3, 8.926], [0.472, 9.951, 15.018], [2.498, 0.951, 5.553], [7.126, 8.416, 7.649], [6.422, 2.822, 6.105], [9.533, 4.225, 5.343], [0.129, 6.563, 9.511], [5.794, 6.95, 9.414], [5.392, 4.095, 13.944], [4.37, 9.348, 9.416], [5.906, 7.376, 7.88], [2.152, 2.203, 19.779], [9.22, 3.562, 19.6], [7.024, 10.084, 20.011], [9.177, 6.946, 23.474], [1.728, 7.327, 16.299], [2.173, 8.2, 21.89], [3.202, 8.873, 15.664], [2.177, 0.225, 22.085], [3.926, 9.612, 22.374], [5.676, 8.2, 21.892], [9.462, 7.256, 19.865], [0.429, 5.796, 23.898], [3.926, 2.989, 23.845], [9.176, 5.473, 22.088], [0.426, 8.236, 23.847], [5.674, 2.949, 21.889], [7.422, 2.988, 23.844], [7.426, 8.238, 23.85], [3.927, 0.549, 23.898], [4.085, 9.347, 20.299], [10.67, 1.709, 19.44], [7.447, 7.581, 19.575], [3.926, 4.361, 22.374], [0.426, 9.611, 22.376], [1.667, 10.369, 13.94], [1.022, 5.541, 15.091], [0.427, 2.988, 23.843], [7.425, 0.549, 23.903], [2.177, 2.951, 21.889], [5.472, 8.576, 18.215], [9.61, 3.309, 17.554], [3.927, 5.798, 23.901], [5.544, 5.594, 18.909], [9.175, 8.2, 21.892], [5.678, 0.224, 22.084], [10.74, 10.434, 18.363], [5.719, 3.362, 17.407], [5.675, 5.475, 22.085], [0.684, 4.094, 20.295], [7.426, 9.611, 22.378], [4.397, 1.919, 19.625], [2.178, 6.945, 23.472], [5.674, 3.705, 19.513], [3.686, 4.258, 20.251], [0.788, 3.979, 16.746], [9.175, 0.224, 22.089], [5.348, 9.341, 14.489], [5.677, 1.696, 23.472], [9.583, 10.417, 14.289], [9.176, 1.696, 23.474], [5.676, 6.946, 23.474], [7.424, 5.799, 23.898], [2.207, 3.181, 15.281], [5.263, 0.193, 19.356], [7.434, 2.376, 19.085], [0.427, 0.548, 23.899], [2.177, 1.698, 23.472], [8.764, 0.384, 17.725], [0.39, 9.436, 20.276], [2.202, 8.612, 19.759], [7.425, 4.362, 22.374], [0.708, 0.272, 16.394], [0.427, 4.361, 22.373], [6.151, 0.432, 17.533], [7.405, 4.34, 20.38], [9.491, 8.575, 18.336], [5.454, 7.294, 19.82], [2.179, 5.476, 22.082], [7.599, 9.211, 18.176], [3.922, 8.239, 23.844], [9.175, 2.95, 21.89], [2.095, 5.38, 19.453], [2.263, 0.314, 19.021], [1.586, 8.532, 17.869], [2.113, 3.425, 18.169], [7.428, 9.594, 14.32], [0.425, 8.355, 15.218], [6.168, 6.01, 15.851], [7.543, 1.963, 17.111], [3.576, 0.053, 14.618], [3.571, 6.418, 16.232], [7.304, 0.977, 14.923], [10.088, 3.346, 14.76], [4.785, 4.641, 15.958], [5.177, 7.889, 16.192], [1.236, 5.754, 17.594], [3.894, -0.022, 12.457], [9.308, 5.484, 19.124], [7.37, 8.698, 16.127], [0.103, 1.746, 12.24], [1.203, 4.035, 13.776], [3.353, 8.466, 11.006], [9.005, 1.87, 13.609], [0.936, 6.882, 20.089], [3.412, 6.949, 19.511]]}, "run_times": ["melt and quench of 2 cells with the learned potential PET-MAD, 64 runs (167 atoms): 2,198 to 5,566 s each on 4 vCPUs (AMD EPYC, Intel Xeon).", "r²SCAN relaxation, 126 runs (167 atoms): 464 to 2,508 s each on 16 vCPUs (AMD EPYC, Intel Xeon).", "HSE06 single point, 4 runs (167 atoms): 649 to 1,400 s each on 16 vCPUs (AMD EPYC, Intel Xeon)."]}